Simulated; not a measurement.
{"formula": "Ni3Pd2Ga8", "space_group": "Cmmm", "property": "optical response and colour of a metal", "method": {"name": "r²SCAN", "program": "dft", "known_error": "In our tests on 21 metals, its reflectance near 633 nm missed the measured one by 4 percentage points in the median, but by 19 to 28 in copper, TiN and AuAl₂, and in an earlier test by 38 in VN."}, "notes": ["The spectrum is that of independent particles, without local fields or spin–orbit coupling. The free electrons' damping isn't calculated, but taken as 0.1 eV. The transitions between bands are smeared by 0.1 eV, and their lifetimes, which would smooth peaks and dips, are left out.", "A reflectance is a flat surface's at normal incidence, and the colour is that of its mirror reflection in daylight. They and ε are means over polarisations. The film is free-standing and has that mean ε, and the sunlight is AM1.5G. The sphere is far smaller than the wavelength, and a value for a range is a mean over photon energy. The dip is the lowest clear local minimum from 390 to 750 nm, and its place is only rough.", "The lowest plasmon is taken as the first energy at which ε₁ rises through zero with an ε₂ under 2, or under 5 if that zero is sharp. The strongest peak of energy loss can lie far higher. Over 8 eV ε₁ often grazes zero, so the plasmon can be many eV wide, and another zero could have counted. Its energy hasn't been tested against measurement."], "values": {"unscreened_plasma_energy_of_free_electrons_eV": 5.93, "least_unscreened_plasma_energy_over_polarisations_eV": 5.56, "polarisation_of_plasmon_and_onset": "along c", "lowest_plasmon_eV": 14.94, "interband_onset_eV": null, "reflectance_percent": {"450 nm": 50, "550 nm": 52, "633 nm": 58, "650 nm": 61}, "permittivity_at_633_nm": {"ε1": -6.1, "ε2": 11}, "dip_in_reflectance": {"wavelength_nm": 480, "reflectance_percent": 48}, "interband_ε2": {"0.5 eV": 106, "0.75 eV": 51, "1 eV": 28, "1.25 eV": 18, "1.5 eV": 15, "2 eV": 11, "3 eV": 13, "5 eV": 7.5}, "plasmonic_quality_−ε1/ε2_at_633_nm": 0.53, "colour_CIELAB": {"L*": 77, "a*": 4, "b*": 3, "C*": 5}, "sunlight_absorbed_by_an_opaque_piece_percent": 32, "daylight_through_a_10_nm_film_percent": 33, "width_of_hyperbolic_range_eV": 0.0, "absorption_of_a_small_sphere_in_water_um2_per_um3": {"400 to 700 nm": 20, "700 to 1350 nm": 4.2}, "mean_interband_ε2_from_800_to_2500_nm": 37}, "structure": {"cell": {"a": 7.989, "b": 12.176, "c": 4.006}, "sites": [["Ni", "2a", 0, 0, 0], ["Ni", "4h", 0.2394, 0, 0.5], ["Pd", "4i", 0, 0.2521, 0], ["Ga", "4j", 0, 0.1257, 0.5], ["Ga", "4j", 0, 0.3881, 0.5], ["Ga", "8p", 0.2434, 0.3818, 0]], "relaxed_in": "r²SCAN", "starting_structure": "a calculated one from the Alexandria database"}, "ground_state": {"method": "r²SCAN", "program": "dft", "energy_above_hull_meV_per_atom": 63, "magnetic_order": "none"}, "notes_on_the_results": {"notes": ["The free electrons' plasma energy is 5.93 eV (5.6 along a, 6.0 along b and 6.2 along c). The plasmon is given for light polarised along c, where the crystal conducts best. That polarisation's ε₁ first rises through zero at 2.95 eV, but with an ε₂ of 12 that is too damped to count as a plasmon. The lowest zero that is sharp, or has little loss, is the plasmon at 14.94 eV.", "Up to 8 eV, the mean ε₂ of the transitions between bands has a local peak of 14 at 2.8 eV. For light polarised along c, the ε₂ of the transitions between bands is already over 1 at 0.3 eV, the lowest energy that is looked at, so no onset is given. A clear window, in which it stays under 1 just above the plasmon, is looked for only where the plasmon lies under 5 eV.", "At 633 nm, depending on the polarisation, it reflects 56% along a, 60% along b and 58% along c, a contrast of 4 points.", "The absorption of a small sphere of it in water has no strong, clear peak between 0.5 and 5 eV, but rises to 66 μm² per μm³ by 5 eV. The sphere's plasmon needs ε₁ near −3.5 and a small ε₂.", "From 2.95 eV to 3.17 eV, ε₁ is negative for one polarisation and positive for another. But to count as hyperbolic it has to be larger in size than ε₂ in both, and no such range is 0.05 eV wide. Within that stretch it comes nearest at 3.08 eV, where ε is −1.3 + 14i along a, −5.3 + 15i along b and 0.43 + 13i along c."]}, "run_times": {"this_property": ["r²SCAN single point with independent-particle optics (13 atoms, 324 k-points, 185 bands, k·p interpolation between the k-points): 5.0 min on 4 vCPUs (Intel Xeon)."]}}